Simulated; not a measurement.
{"formula": "Ir2Ga", "space_group": "Cmc2_1", "property": "Mössbauer parameters", "of": {"nucleus": "193Ir"}, "method": {"name": "r²SCAN", "program": "dft", "known_error": "These runs use's own PAW data, which differ from the ground state's."}, "notes": ["Spin–orbit coupling is left out, which can move the gradients at and beside Ir. In our tests it moved some heavy elements' by next to nothing, and Bi's in Bi₂Se₃ by over half."], "caution": "The crystal's structure or ground state is in some doubt; see the notes after the results.", "structure": {"cell": {"a": 2.812, "b": 12.971, "c": 4.652}, "sites": [["Ir", "4a", 0, 0.0762, 0], ["Ir", "4a", 0, 0.2578, 0.2974], ["Ga", "4a", 0, 0.4111, 0.9682]], "relaxed_in": "r²SCAN", "starting_structure": "a calculated one from the Alexandria database"}, "values": {"sites": {"Ir1": {"isomer_shift_mm_per_s": -0.81, "quadrupole_splitting_mm_per_s": 1.51, "Vzz_1e21_V_per_m2": 9.74, "asymmetry": 0.15, "Vzz_axis": "at 75° to its shortest bond (to Ga)"}, "Ir2": {"isomer_shift_mm_per_s": -0.25, "quadrupole_splitting_mm_per_s": 1.75, "Vzz_1e21_V_per_m2": 10.3, "asymmetry": 0.8, "Vzz_axis": "along a"}}, "mean_isomer_shift_mm_per_s": -0.53}, "ground_state": {"method": "r²SCAN", "program": "dft", "energy_above_hull_meV_per_atom": 46, "magnetic_order": "none"}, "notes_on_the_results": {"notes": ["The parameters are for atoms at rest. Velocities are for the γ ray of 73 keV. The splitting has the sign of eQVzz, for the ground level's tabulated quadrupole moment Q of +751 mb (Stone, IAEA, INDC(NDS)-0833, 2021). A site's number counts its element's sites in the structure's order.", "By Löwdin's projections in the DFT code, Ir1's d orbitals hold 8.03 electrons, and dxy + dx²−y² − (dxz + dyz)/2 − dz² is −0.04, with z along the axis of Vzz; Ir2's d orbitals hold 7.92 electrons, and dxy + dx²−y² − (dxz + dyz)/2 − dz² is +0.10, with z along the axis of Vzz. These counts move charge from anions to cations, so they compare only between sites with like neighbours, and to about 0.03 electron. A positive imbalance makes Vzz more positive, but uneven p orbitals, which aren't counted, often outweigh it.", "The isomer shift is against Ir metal, from the density at the nucleus by a straight line that is fitted to the measured shifts of 7 sites. So few sites make the known error itself unsure, and five of them are complex ions, which we calculated in salts of our own choice.", "The remaining notes are on the crystal's structure and ground state.", "Another structure of this formula, one from Alexandria in space group P2/m, lies 14 meV per atom below the crystal."]}, "run_times": {"this_property": ["r²SCAN single point with electric field gradients (6 atoms, 4,900 k-points): 2.6 min on 4 vCPUs (Intel Xeon).", "r²SCAN single point with electric field gradients on a coarser k-mesh as a check (6 atoms, 2,250 k-points): 79 s on 4 vCPUs (Intel Xeon).", "r²SCAN single point (6 atoms, 1,120 k-points): 1.8 min on 4 vCPUs (Intel Xeon).", "Together these used 23 vCPU-minutes."]}}